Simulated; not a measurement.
{"formula": "Sr2CuIrO6", "space_group": "I4/m", "property": "Bader charges", "method": {"name": "r²SCAN+U (U = 3 eV on Cu), with Bader's analysis of the density", "program": "our DFT code", "known_error": "In our tests on over 100 crystals, our DFT code's and VASP's mean charges of an element differed by 0.01 e in the median, and by about 0.3 e at most, in perchlorates, where our DFT code's match a calculation with all the electrons."}, "notes": ["Sites are numbered by element in the order of the structure's list, and are given only where an element's atoms differ by 0.05 e or more.", "A Bader charge is not an oxidation state: in a salt it's usually smaller, and in an alloy it also counts how the atoms share the space.", "Our own script averages the atoms' charges, and gives any maximum of the density on a bond between two like atoms of a non-metal or metalloid to those atoms.", "The values leave out spin–orbit coupling.", "The remaining notes are on the crystal's structure and ground state.", "The magnetic orders were compared without spin–orbit coupling, which is strong on Ir, and can change which is lowest.", "r²SCAN+U can choose the wrong magnetic order, or give one to a crystal that really has none.", "Where Cu is beyond divalent, the gap and the moments can be false: r²SCAN with a U gave both to LaCuO₃, whose films are paramagnetic metals (Wang et al., arXiv:2504.07369, 2025)."], "caution": "The crystal's structure or ground state is in some doubt; see the notes after the results.", "values": {"mean_charges_e": {"Sr": 1.64, "Cu": 1.28, "Ir": 2.23, "O": -1.13}, "charges_of_unlike_sites_e": {"O1": -1.17, "O2": -1.11}, "mean_basin_volumes_Å3": {"Sr": 15.7, "Cu": 8.7, "Ir": 10.3, "O": 12.1}}, "structure": {"cell": {"a": 5.373, "c": 8.52}, "sites": [["Sr", "4d", 0, 0.5, 0.25], ["Cu", "2a", 0, 0, 0], ["Ir", "2b", 0, 0, 0.5], ["O", "4e", 0, 0, 0.2731], ["O", "8h", 0.1978, 0.3065, 0]], "relaxed_in": "r²SCAN+U (U = 3 eV on Cu)", "starting_structure": "a calculated one, made by putting other elements into a structure from the Materials Project or the Crystallography Open Database and relaxing it with the learned potential PET-OMat"}, "ground_state": {"method": "r²SCAN+U", "program": "our DFT code", "energy_above_hull_meV_per_atom": 0, "magnetic_order": "antiferromagnetic"}, "notes_on_the_results": {"notes": ["The remaining notes are on the crystal's structure and ground state.", "In its magnetic order, a distortion shifts atoms by up to 0.03 Å, which is averaged out in the structure that is given.", "The crystal has moments on Ir, which has no U, and in our tests on such compounds the gap in r²SCAN+U was typically a third of HSE06's."]}, "run_times": {"this_property": ["Our DFT code, r²SCAN+U single point with Bader charges (20 atoms, 256 k-points, spin-polarised): 3.0 min on 16 vCPUs (AMD EPYC)."]}}